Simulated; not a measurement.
{"formula": "Cs2ZnGe3S8", "space_group": "P2_1/c", "property": "relaxed structure and ground state", "method": {"name": "HSEsol", "program": "dft", "in_general": "The crystal is relaxed with density functional theory in a plane-wave PAW code, using HSEsol, a hybrid of PBEsol with a quarter of exact exchange at short range, with spin. DFT starts from a learned potential's guess (PET-MAD or PET-OMat) where that lies near the starting structure, and from the starting structure too where the guess goes far. A few collinear magnetic orders are tried wherever a moment survives, and the relaxation keeps the starting symmetry unless such an order lowers it. All this is at 0 K, for perfectly ordered crystals, without zero-point energy, spin–orbit coupling, a Hubbard U or long-range dispersion forces. Here r²SCAN relaxes each crystal first and searches its magnetic orders. HSEsol then relaxes it again on a coarser k-mesh, and its energy is corrected to the usual mesh by the change that r²SCAN shows between the two. In HSE06, where we tested it, that leaves an error of about 2 meV per atom in an insulator, and up to 20 in a metal. Where both functionals give a crystal no moments and a gap of over 0.15 eV, and r²SCAN shows that the coarser mesh displaces its structure, that is corrected in the same way.", "caveats": ["HSEsol keeps HSE06's screening length, which HSE06's authors chose partly by its agreement with 13 solids' measured band gaps, and this crystal may have been among them."]}, "structure": {"cell": {"a": 7.242, "b": 16.87, "c": 15.5, "beta": 124.06}, "sites": [["Cs", "4e", 0.17, 0.062, 0.3942], ["Cs", "4e", 0.2326, 0.6523, 0.4509], ["Zn", "4e", 0.1971, 0.1443, 0.7361], ["Ge", "4e", 0.3121, 0.6456, 0.7724], ["Ge", "4e", 0.471, 0.0227, 0.2025], ["Ge", "4e", 0.4805, 0.6864, 0.2101], ["S", "4e", 0.1914, 0.6442, 0.873], ["S", "4e", 0.1663, 0.5429, 0.6593], ["S", "4e", 0.1711, 0.7512, 0.161], ["S", "4e", 0.3205, 0.0303, 0.8401], ["S", "4e", 0.3112, 0.2387, 0.3329], ["S", "4e", 0.35, 0.1415, 0.1264], ["S", "4e", 0.3573, 0.5671, 0.1333], ["S", "4e", 0.3269, 0.146, 0.6294]], "relaxed_in": "HSEsol", "starting_structure": "a calculated one from the Open Quantum Materials Database", "before_relaxation": {"space_group": "P2_1/c", "cell": {"a": 7.311, "b": 17.079, "c": 14.728, "beta": 116.02}, "sites": [["Cs", "4e", 0.1329, 0.0613, 0.3893], ["Cs", "4e", 0.2206, 0.6509, 0.4546], ["Zn", "4e", 0.2406, 0.1464, 0.743], ["Ge", "4e", 0.2767, 0.6491, 0.7772], ["Ge", "4e", 0.4628, 0.0204, 0.2021], ["Ge", "4e", 0.4766, 0.6847, 0.2061], ["S", "4e", 0.1095, 0.6475, 0.8701], ["S", "4e", 0.1696, 0.5441, 0.6673], ["S", "4e", 0.1764, 0.7418, 0.175], ["S", "4e", 0.3317, 0.0344, 0.8494], ["S", "4e", 0.3411, 0.2457, 0.3546], ["S", "4e", 0.3617, 0.1408, 0.1315], ["S", "4e", 0.3883, 0.5632, 0.1346], ["S", "4e", 0.3928, 0.149, 0.6312]]}}, "values": {"volume_Å3_per_atom": 28.02, "density_g_per_cm3": 3.41, "formation_energy_eV_per_atom": -0.831, "band_gap_eV": 3.31, "least_direct_gap_eV": 3.31, "magnetic_order": "none"}, "notes_on_the_results": {"notes": ["Relaxed Cs₂ZnGe₃S₈: space group P2_1/c, 56 atoms in the primitive cell, 28.02 Å³ per atom, 3.41 g/cm³", "Neighbours: Cs1 has 10 S at 3.45 to 4.20 Å and 1 Zn at 4.15 Å [1 more S at 4.89 Å]. Cs2 has 10 S at 3.60 to 4.19 Å [1 more S at 4.58 Å]. Zn has 4 S (1 at 2.31, 2 at 2.33 and 1 at 2.34 Å) [ZnS₄ tetrahedron, angles 107 to 113°]. Ge1, Ge2 and Ge3 have 4 S at 2.15 to 2.26 Å [GeS₄ tetrahedron, angles 96 to 117°]. S1 and S5 have 1 Ge at 2.15 to 2.17 Å, 1 Zn at 2.33 Å (Ge–S–Zn 102 to 107°) and 3 Cs (2 at 3.45 to 3.62 and 1 at 4.19 to 4.20 Å). S2 and S7 have 2 Ge at 2.21 to 2.26 Å (84 to 101° apart) and 3 Cs at 3.60 to 4.07 Å. S3 and S6 have 2 Ge at 2.21 to 2.25 Å (84 to 100° apart) and 2 Cs at 3.69 to 3.88 Å. S4 has 1 Ge at 2.15 Å, 1 Zn at 2.34 Å (Ge–S–Zn 101°) and 3 Cs (1 at 3.67, 1 at 3.71 and 1 at 3.75 Å). S8 has 1 Ge at 2.17 Å, 1 Zn at 2.31 Å (Ge–S–Zn 108°) and 1 Cs at 3.46 Å. The shortest Ge–Ge distance is 3.01 Å and Zn–Ge 3.47 Å.", "DFT ends in this structure both from the starting structure and from a learned potential's guess. Those two relaxations were in r²SCAN, from whose result HSEsol went on.", "Formation energy: −0.831 eV per atom, from bcc Cs (space group Im-3m), hcp Zn (space group P6_3/mmc), Ge (space group Fd-3m) and orthorhombic S₈ (space group Fddd).", "Magnetism: no moments.", "r²SCAN had relaxed the crystal to 28.80 Å³ per atom.", "Band gap (HSEsol): 3.31 eV, direct, at Γ. On this structure r²SCAN's gap is 2.61 eV, and direct."]}, "run_times": {"this_calculation": ["The learned potential PET-MAD, first guess at the structure, which DFT may not use (56 atoms): 15 s on 4 vCPUs (Intel Xeon).", "r²SCAN single point, 4 runs (56 atoms): from 36 s (36 k-points) to 4.5 min (8 k-points, spin-polarised) on 16 vCPUs (Intel Xeon), summing to 10 min.", "r²SCAN single point (56 atoms, 4 k-points): 79 s on 4 vCPUs (Intel Xeon).", "r²SCAN relaxation, 3 runs (56 atoms): from 14 s (6 k-points, 2 steps) to 55 s (8 k-points, 7 steps) on 16 vCPUs, summing to 1.8 min.", "HSEsol relaxation (56 atoms, 4 k-points, 5 steps): 19 min on 32 vCPUs (AMD EPYC).", "r²SCAN single point with band energies, 2 runs (56 atoms, 8 k-points): 35 s (bands at 15 k-points) and 64 s (bands at 33 k-points) on 16 vCPUs (AMD EPYC).", "HSEsol single point with band energies (56 atoms, 4 k-points, bands at 2 k-points): 16 min on 32 vCPUs (Intel Xeon).", "Together these used 22 vCPU-hours."]}}